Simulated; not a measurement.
{"formula": "Ca3AgSn3Bi2", "space_group": "P-62m", "property": "optical response and colour of a metal", "method": {"name": "r²SCAN+rVV10", "program": "dft", "known_error": "In our tests on 21 metals, its reflectance near 633 nm missed the measured one by 4 percentage points in the median, but by 19 to 28 in copper, TiN and AuAl₂, and in an earlier test by 38 in VN."}, "notes": ["The spectrum is that of independent particles, without local fields or spin–orbit coupling. The free electrons' damping isn't calculated, but taken as 0.1 eV. The transitions between bands are smeared by 0.1 eV, and their lifetimes, which would smooth peaks and dips, are left out.", "A reflectance is a flat surface's at normal incidence, and the colour is that of its mirror reflection in daylight. They and ε are means over polarisations. The film is free-standing and has that mean ε, and the sunlight is AM1.5G. The sphere is far smaller than the wavelength, and a value for a range is a mean over photon energy. The dip is the lowest clear local minimum from 390 to 750 nm, and its place is only rough.", "The lowest plasmon is taken as the first energy at which ε₁ rises through zero with an ε₂ under 2, or under 5 if that zero is sharp. The strongest peak of energy loss can lie far higher. Over 8 eV ε₁ often grazes zero, so the plasmon can be many eV wide, and another zero could have counted. Its energy hasn't been tested against measurement."], "structure": {"cell": {"a": 8.14, "c": 4.416}, "sites": [["Ca", "3f", 0.3915, 0, 0], ["Ag", "1a", 0, 0, 0], ["Sn", "3g", 0.7685, 0, 0.5], ["Bi", "2d", "1/3", "2/3", 0.5]], "relaxed_in": "r²SCAN+rVV10", "starting_structure": "a calculated one from the Alexandria database"}, "values": {"unscreened_plasma_energy_of_free_electrons_eV": 4.67, "least_unscreened_plasma_energy_over_polarisations_eV": 4.08, "polarisation_of_plasmon_and_onset": "across c", "lowest_plasmon_eV": 11.48, "interband_onset_eV": null, "reflectance_percent": {"450 nm": 58, "550 nm": 49, "633 nm": 46, "650 nm": 45}, "permittivity_at_633_nm": {"ε1": -0.24, "ε2": 14}, "dip_in_reflectance": {"wavelength_nm": 670, "reflectance_percent": 45}, "interband_ε2": {"0.5 eV": 45, "0.75 eV": 28, "1 eV": 27, "1.25 eV": 22, "1.5 eV": 16, "2 eV": 14, "3 eV": 13, "5 eV": 7.4}, "plasmonic_quality_−ε1/ε2_at_633_nm": 0.02, "colour_CIELAB": {"L*": 75, "a*": 1, "b*": -8, "C*": 8}, "sunlight_absorbed_by_an_opaque_piece_percent": 41, "daylight_through_a_10_nm_film_percent": 28, "width_of_hyperbolic_range_eV": 0.0, "absorption_of_a_small_sphere_in_water_um2_per_um3": {"400 to 700 nm": 13, "700 to 1350 nm": 9.2}, "mean_interband_ε2_from_800_to_2500_nm": 26}, "ground_state": {"method": "r²SCAN+rVV10", "program": "dft", "energy_above_hull_meV_per_atom": 64, "magnetic_order": "none"}, "notes_on_the_results": {"notes": ["The free electrons' plasma energy is 4.67 eV (4.9 across c and 4.1 along c). The plasmon is given for light polarised across c, where the crystal conducts best. With the transitions between bands, the lowest plasmon lies at 11.48 eV, where that polarisation's ε₁ rises through zero and ε₂, with the free electrons' part, is 0.46.", "Up to 8 eV, the mean ε₂ of the transitions between bands has a local peak of 19 at 2.6 eV. For light polarised across c, the ε₂ of the transitions between bands is already over 1 at 0.3 eV, the lowest energy that is looked at, so no onset is given. A clear window, in which it stays under 1 just above the plasmon, is looked for only where the plasmon lies under 5 eV.", "At 633 nm, by axis, ε is −3.7 + 19i across c and 6.7 + 3.5i along c. Depending on the polarisation, it reflects 57% across c and 23% along c, a contrast of 34 points.", "Between 0.5 and 5 eV, a small sphere of it in water absorbs with its most prominent peak at 1.39 eV, where its cross-section for each volume is 15 μm² per μm³ and ε is −2.8 + 4.2i for the polarisation that absorbs most. By 5 eV that cross-section has risen further, to 91. The sphere's plasmon needs ε₁ near −3.5 and a small ε₂.", "From 1.55 eV to 4.93 eV, ε₁ is negative for one polarisation and positive for another. But to count as hyperbolic it has to be larger in size than ε₂ in both, and no such range is 0.05 eV wide. Within that stretch it comes nearest at 2.67 eV, where ε is −9.5 + 20i across c and 6.7 + 14i along c."]}, "run_times": {"this_property": ["r²SCAN+rVV10 single point with independent-particle optics (9 atoms, 270 k-points, 147 bands, k·p interpolation between the k-points): 3.1 min on 4 vCPUs (Intel Xeon)."]}}